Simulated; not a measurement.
{"title": "The resistivity that dilute C adds to LaSi2", "method": "Plane-wave PAW DFT in our DFT code, at 570 eV with a Fermi–Dirac smearing of 0.1 eV. In a small cell of 54 sites, r²SCAN relaxed each defect from one or more shaken starts with no symmetry, and the lowest end was searched for lower electronic and magnetic states in each functional but LAK, which is run without spin, and only where r²SCAN finds no moment. A moment that gains under 0.01 eV is dropped. That form, and up to two within 0.2 eV of it, were then relaxed with their symmetry held in a large cell of 216 sites at the crystal's own lattice, which chose between them. The resistivity is that of a lone defect in the infinite metal, to all orders in the large cell's self-consistent potential (on 3×3×3 k-points), and is averaged over its equivalent sites and orientations. One at.% is one defect for each 100 of the crystal's atoms. PBEsol, RPBE and LAK take the same structure, scaled to their own volume of the crystal. It's the cold, dilute limit, with no phonons, clusters or Kondo effect, and with no spin–orbit coupling unless that is named.", "our tests": "In our r²SCAN tests on about ten symmetric defects in six good metals, a denser mesh or a smearing of 0.04 eV changed the resistivity by at most 2%, and a cell of half the size by at most 4% (or 5% for one very weak scatterer). On 28 impurities' places, about twice as many fresh starts of the same kinds found nothing lower by more than about 0.01 eV, but other kinds of start often did. The functionals' spread is no bound on the error. Every guest between the sites also had a separate search, which began with it in a host atom's place. That found a lower form for about one in twelve, all in compounds, and their records give that form or tell of it. About half of all the guests between the sites also had a wider search in VASP, which led to a form lower than ours for about 4% of them, so some of the rest probably have one too. Where H, B, C, N, O, F, P, S, Cl or Ar stands for a host atom, it was also searched from farther off that site. That found a lower form or pair at about one site in five, as their records say. Other guests had that search only in a few roomy hosts. About 600 of the searched sites also had a wider search in VASP, which led to a still lower form or pair at about 4% of them, so some of the rest probably have one too.", "lab check": "This method passed its lab check on elemental metals. The main method differed from the measured residual resistivities of 67 solutes and vacancies, in 12 elemental metals, by 30% on average, where our limit for passing is 35%. The 6 vacancies were off by a factor of 1.6 on average (5 too high), and the 12 solutes in cobalt by a factor of 1.6 on average (11 too low). The worst was a magnetic solute, too low by a factor of 4.9 in r²SCAN, but within a quarter in three other functionals. The main method differed from 6 less certain values, among them Ru's only two, by a factor of 2.3 on average. We found no measurement for Rh, Ir or a compound.", "host": {"formula": "LaSi2", "structure": "ThSi2 type", "space group": "I4_1/amd (141)", "a, b and c in r²SCAN, Å": [4.372, 4.372, 13.724]}, "defects": [{"defect": "C between the sites", "the added resistivity in the dilute limit, in µΩ·cm per at.%, as a mean over directions": {"r²SCAN": 24.0, "PBEsol": 21.6, "RPBE": 23.4, "LAK": 25.2}, "the methods' range, as % of their mean": 15, "that resistivity along each axis, in r²SCAN": {"a": 23.9, "c": 24.0}, "that resistivity from the small cell, in r²SCAN": {"relaxed": 23.3}, "the relaxed defect, in r²SCAN": {"nearest atoms' distances from it, Å (and those of their sites in the perfect crystal)": ["2 Si at 1.74 (1.23)"], "largest move of a host atom, Å": 0.52, "swelling of the crystal at a fixed number of sites, Å³, from the stress": 15.1, "Bader charge, e": -2.62, "host atoms' median Bader charges, e": {"La": 1.43, "Si": -0.72}}, "search": {"starts": 7, "of which ended in this form": 2, "next lowest ends, in r²SCAN": [{"eV higher, in the large cell": 0.29, "nearest atoms": {"Si": 2}, "shortest distance, Å": 1.86}, {"eV higher, in the small cell": 0.52, "nearest atoms": {"Si": 2}, "shortest distance, Å": 1.84}]}}, {"defect": "C bound to a vacancy on the La site", "the added resistivity in the dilute limit, in µΩ·cm per at.%, as a mean over directions": {"r²SCAN": 31.6, "PBEsol": 29.3, "RPBE": 31.7, "LAK": 32.8}, "the methods' range, as % of their mean": 11, "that resistivity along each axis, in r²SCAN": {"a": 30.9, "c": 33.1}, "that resistivity from the small cell, in r²SCAN": {"relaxed": 30.0, "with the host's atoms left on their sites": 29.8}, "the relaxed defect, in r²SCAN": {"nearest atoms' distances from it, Å (and those of their sites in the perfect crystal)": ["1 Si at 1.76 (1.27)", "1 Si at 1.76 (1.33)"], "largest move of a host atom, Å": 0.49, "distance from the site's middle, Å": 3.41, "swelling of the crystal at a fixed number of sites, Å³, from the stress": 9.8, "Bader charge, e": -2.49, "host atoms' median Bader charges, e": {"La": 1.43, "Si": -0.72}}, "search": {"starts": 10, "of which ended in this form": 1, "next lowest ends, in r²SCAN": [{"eV higher, in the large cell": 0.25, "nearest atoms": {"Si": 2}, "shortest distance, Å": 1.8}, {"eV higher, in the small cell": 0.43, "nearest atoms": {"Si": 2}, "shortest distance, Å": 1.79}, {"eV higher, in the small cell": 0.56, "nearest atoms": {"Si": 3}, "shortest distance, Å": 1.84}]}}, {"defect": "C bound to a vacancy on the Si site", "the added resistivity in the dilute limit, in µΩ·cm per at.%, as a mean over directions": {"r²SCAN": 22.4, "PBEsol": 20.5, "RPBE": 22.0, "LAK": 24.0}, "the methods' range, as % of their mean": 16, "that resistivity along each axis, in r²SCAN": {"a": 23.3, "c": 20.6}, "that resistivity from the small cell, in r²SCAN": {"relaxed": 22.5, "with the host's atoms left on their sites": 17.5}, "the relaxed defect, in r²SCAN": {"nearest atoms' distances from it, Å (and those of their sites in the perfect crystal)": ["1 Si at 1.80 (1.61)", "1 Si at 1.82 (2.61)"], "largest move of a host atom, Å": 0.9, "distance from the site's middle, Å": 0.92, "swelling of the crystal at a fixed number of sites, Å³, from the stress": -6.1, "Bader charge, e": -2.45, "host atoms' median Bader charges, e": {"La": 1.43, "Si": -0.72}}, "search": {"starts": 6, "of which ended in this form": 4, "next lowest ends, in r²SCAN": [{"eV higher, in the large cell": 0.05, "nearest atoms": {"Si": 2}, "shortest distance, Å": 1.74}, {"eV higher, in the small cell": 0.36, "nearest atoms": {"Si": 3}, "shortest distance, Å": 1.88}]}, "doubts": ["Some of these results are doubtful; see the notes after them."], "notes_on_the_results": {"doubts": ["A host atom has moved 0.90 Å from its site, so the name says only how the defect began, and the method is less reliable for it."]}}], "where it sits": {"about": "Each place's energy over the lowest one's, in eV, with any host atom that it replaces returned to the crystal. Vibrations are left out, and this doesn't say how much dissolves. The energies depend on the host's chemical potentials, and are given at the two outer bounds, where one of its own point defects costs nothing. A compound that forms a second phase first can stop an eV or more short of either. A functional is left out if those defects lack it, or if in it they would form by themselves. A place that is lowest at both bounds is lowest at any composition, and otherwise these don't settle it.", "at the bound that is rich in La": {"between the sites": {"r²SCAN": 0.23, "PBEsol": 0.72, "RPBE": 0.38}, "bound to a vacancy on the La site": {"r²SCAN": 2.51, "PBEsol": 3.72, "RPBE": 2.52}, "bound to a vacancy on the Si site": {"r²SCAN": 0.0, "PBEsol": 0.0, "RPBE": 0.0}}, "at the bound that is rich in Si": {"between the sites": {"r²SCAN": 0.05, "PBEsol": 0.0, "RPBE": 0.11}, "bound to a vacancy on the La site": {"r²SCAN": 0.0, "PBEsol": 0.08, "RPBE": 0.0}, "bound to a vacancy on the Si site": {"r²SCAN": 0.99, "PBEsol": 0.74, "RPBE": 0.85}}, "halfway between those": {"between the sites": {"r²SCAN": 0.0, "PBEsol": 0.0, "RPBE": 0.0}, "bound to a vacancy on the La site": {"r²SCAN": 1.11, "PBEsol": 1.54, "RPBE": 1.01}, "bound to a vacancy on the Si site": {"r²SCAN": 0.35, "PBEsol": 0.01, "RPBE": 0.18}}}, "series": ["The resistivity of C between the sites in conductors for wiring", "The resistivity of foreign atoms between the sites of LaSi2", "The resistivity of C in place of an atom in conductors for wiring", "The resistivity of foreign atoms on the La site of LaSi2", "The resistivity of foreign atoms on the Si site of LaSi2"], "structures, in r²SCAN": {"crystal": {"primitive vectors, Å": [[0.0, -4.3717, 0.0], [-4.3717, 0.0, 0.0], [2.1859, -2.1859, -6.8622]], "atoms, Å": ["La -2.1859 -2.1859 0", "La 0 -2.1859 -3.4311", "Si -2.1859 -4.3717 -2.2624", "Si -2.1859 -2.1859 -5.6935", "Si -2.1859 -4.3717 -4.5998", "Si 0 -4.3717 -1.1687"], "supercell, in primitive vectors": [[3, -3, 0], [3, 3, 0], [2, 1, 2]]}, "C between the sites": {"place in the crystal, Å": [-1.093, -0.113, -1.716], "nearest atoms, from there": ["C 0 0 0", "Si -1.5 0.178 -0.869", "Si 1.5 0.178 0.869", "La -0.997 -1.915 1.672", "La 0.997 -1.915 -1.672", "La -0.998 2.14 1.669", "La 0.998 2.14 -1.669", "Si 1.166 0.097 3.126", "Si -1.166 0.097 -3.126", "Si -3.389 0.102 0.546", "Si 3.389 0.102 -0.546", "Si -1.099 -4.178 -0.552", "Si 1.099 -4.178 0.552", "La -3.371 -2.106 -1.781", "La 3.371 -2.106 1.781", "Si -3.255 0.11 2.896", "Si 3.255 0.11 -2.896", "La -3.375 2.348 -1.775", "La 3.375 2.348 1.775", "Si -1.098 4.418 -0.549", "Si 1.098 4.418 0.549", "Si -1.134 -2.11 -4.056", "Si 1.134 -2.11 4.056", "Si 1.134 2.321 4.047", "Si -1.134 2.321 -4.047", "Si -1.11 -4.252 -2.895", "Si 1.11 -4.252 2.895"]}, "C bound to a vacancy on the La site": {"place in the crystal, Å": [-2.186, -2.186, 0.0], "nearest atoms, from there": ["Si -2.081 -0.016 2.247", "Si 0 -2.123 -2.259", "Si -0.004 2.174 -2.308", "Si 1.985 -0.323 2.493", "Si 2.142 -2.14 -1.156", "Si -2.133 2.15 1.156", "Si -2.146 -2.175 -1.155", "Si -2.147 2.199 -1.17", "Si -2.183 -2.175 1.167", "Si 1.985 2.516 0.867", "Si 2.206 -2.27 1.173", "C 2.615 1.187 1.834", "Si 2.201 2.309 -1.389", "La 0.166 2.075 3.325", "La -2.153 0.01 -3.399", "La 2.163 0.022 -3.422", "La -0.053 -2.26 3.448", "La 4.215 0.124 0.056", "La -4.358 0.002 0.009", "La -0.006 -4.391 0", "La -0.044 4.475 -0.05", "Si -2.187 -0.012 4.576", "Si 0.004 -2.204 -4.582", "Si -0.01 2.229 -4.625", "Si 2.24 -0.124 4.785", "Si 4.322 -2.162 -2.247", "Si -2.157 4.33 2.239"]}, "C bound to a vacancy on the Si site": {"place in the crystal, Å": [-2.186, -4.372, -2.262], "nearest atoms, from there": ["C -0.911 0 0.111", "Si 0.046 0 -1.44", "Si 2.257 0 1.087", "Si -2.377 0 1.159", "La -0.026 2.036 2.155", "La -0.026 -2.036 2.155", "La -2.24 -2.148 -1.135", "La -2.24 2.148 -1.135", "La 2.279 2.189 -1.167", "La 2.279 -2.189 -1.167", "Si 0.006 1.941 -3.302", "Si 0.006 -1.941 -3.302", "Si 2.212 0 3.427", "Si -2.207 0 3.472", "Si 0.007 -4.311 -0.01", "Si 0.007 4.311 -0.01", "Si 4.422 0 0.001", "Si -4.467 0 -0.013", "Si 0 -4.229 -2.346", "Si 0 4.229 -2.346", "Si 4.386 0 -2.341", "Si -4.384 0 -2.352", "Si -2.187 -4.341 1.094", "Si -2.187 4.341 1.094", "Si 2.195 -4.349 1.093", "Si 2.195 4.349 1.093", "La -2.172 0 -4.566"]}}, "run_times": ["r²SCAN relaxation of the perfect crystal in our DFT code (6 atoms): 27 s on 8 vCPUs (Intel Xeon).", "r²SCAN relaxations from several starts, without symmetry, in our DFT code, 3 runs (54 to 55 atoms): 885 to 2,562 s each on 16 vCPUs (AMD EPYC, Intel Xeon).", "r²SCAN relaxation in our DFT code, 5 runs (216 to 217 atoms): 274 to 945 s each on 16 vCPUs (AMD EPYC, Intel Xeon, Intel Xeon 6975P-C).", "r²SCAN search for lower electronic states in our DFT code, 3 runs (54 to 55 atoms): 175 to 395 s each on 16 vCPUs (AMD EPYC, AMD EPYC 9755, Intel Xeon).", "PBEsol stresses of the perfect crystal, for its volume, in our DFT code (6 atoms): 59 s on 8 vCPUs (AMD EPYC).", "PBEsol search for lower electronic states in our DFT code, 3 runs (54 to 55 atoms): 117 to 244 s each on 16 vCPUs (AMD EPYC, Intel Xeon, Intel Xeon 6975P-C).", "RPBE stresses of the perfect crystal, for its volume, in our DFT code (6 atoms): 58 s on 8 vCPUs (AMD EPYC).", "RPBE search for lower electronic states in our DFT code, 3 runs (54 to 55 atoms): 170 to 326 s each on 16 vCPUs (AMD EPYC, Intel Xeon).", "r²SCAN residual resistivity in our DFT code, in which at least one calculation stopped for want of memory, 3 runs: 107 to 197 s each on 16 vCPUs (AMD EPYC, Intel Xeon, Intel Xeon Platinum 8488C).", "r²SCAN residual resistivity in our DFT code, 3 runs (216 to 217 atoms): 46 to 64 s each on one H100.", "PBEsol residual resistivity in our DFT code, in which at least one calculation stopped for want of memory, 3 runs: 68 to 310 s each on 16 vCPUs (AMD EPYC 9R45, Intel Xeon, Intel Xeon 6975P-C).", "PBEsol residual resistivity in our DFT code, 3 runs (216 to 217 atoms): 33 to 54 s each on one H100.", "RPBE residual resistivity in our DFT code, in which at least one calculation stopped for want of memory, 3 runs: 85 to 268 s each on 16 vCPUs (AMD EPYC, Intel Xeon, Intel Xeon Platinum 8259CL).", "RPBE residual resistivity in our DFT code, 3 runs (216 to 217 atoms): 39 to 53 s each on one H100.", "LAK stresses of the perfect crystal, for its volume, in our DFT code (6 atoms): 75 s on 8 vCPUs (AMD EPYC).", "LAK residual resistivity in our DFT code, in which at least one calculation stopped for want of memory, 3 runs: 81 to 93 s each on 16 vCPUs (AMD EPYC, AMD EPYC 9R45).", "LAK residual resistivity in our DFT code, 3 runs (216 to 217 atoms): 51 to 64 s each on one H100.", "r²SCAN residual resistivity in our DFT code, 5 runs (54 to 55 atoms): 90 to 269 s each on 16 vCPUs (AMD EPYC, Intel Xeon, Intel Xeon 6975P-C).", "r²SCAN single point on the perfect supercell in our DFT code, 2 runs (54 to 216 atoms): 20 to 110 s each on 16 vCPUs (AMD EPYC).", "PBEsol single point on the perfect supercell in our DFT code (216 atoms): 99 s on 16 vCPUs (AMD EPYC).", "RPBE single point on the perfect supercell in our DFT code (216 atoms): 96 s on 16 vCPUs (AMD EPYC).", "r²SCAN stresses of the perfect crystal, for its volume, in our DFT code (6 atoms): 72 s on 8 vCPUs (AMD EPYC).", "r²SCAN relaxation in our DFT code, in which at least one calculation stopped for want of memory: 604 s on 16 vCPUs (AMD EPYC).", "r²SCAN relaxation in our DFT code (216 atoms): 27 s on one H100."]}